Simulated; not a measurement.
{"material": "bilayer CrTe₂", "family": "van der Waals bilayers", "design": {"layer": "CrTe2"}, "joint": "bilayer CrTe₂", "method": "Two layers in vacuum, at 0 K, with their atoms and lattice relaxed in r²SCAN+rVV10 (PAW, 500 eV, and 700 eV for the lattice). They are also pressed up to 1.2 Å closer and relaxed again, and the lower minimum is kept. Stiffnesses are those between the layers' centres of mass, with each plane of atoms free to move as a whole, and that for shear is the mean of two directions. The parted layers keep the joint's lattice. Where a crystal has two unlike gaps that alternate, only one is calculated. Band gaps are found on a k-mesh, where any spin–orbit shift is r²SCAN's, and any shift to HSE06 is interpolated from a mesh that may be coarser. Energies and forces have no spin–orbit coupling or dipole correction. No other stacking, magnetic order or charge-density wave is sought.", "check_against_measurements": {"summary": "Against the shear modes of few-layer graphene, hBN and 18 stacks of chalcogenides, measured by Raman scattering or pump and probe, the mean shear stiffness was 38% off in a change between two of them, and it met the check's bar only without Bi₂Te₃ (Zhao et al., 2014), which had been set aside beforehand. It was too low in every case, and by 26 to 62% in the tellurides, among them MnBi₂Te₄ (Bartram et al., 2022), the only magnet or ternary, and one crystal's softer direction was threefold off (Froehlicher et al., 2017). Against breathing modes the normal stiffness was too low in 17 of 20 crystals, and most of its error is from Bi₂Te₃ and MnBi₂Te₄, whose measurements others contradict. The gap was 0.15 Å wider on average than 26 bulk crystals' (Crystallography Open Database), or 0.08 Å without the four whose outermost atoms are pnictogens. The work of separation missed its bar, and at 0.19 J/m² off in a change did no better than predicting none.", "properties": {"shear stiffness": {"bar": "met", "least_change_taken_as_resolved": "40%"}, "normal stiffness": {"bar": "missed, with an error in a change of 76% on all 20 crystals, against a bar of 28%, and 104% for predicting no change", "least_change_taken_as_resolved": "80%"}, "gap between the layers": {"bar": "missed, with an error in a change of 0.33 Å, against a bar of 0.15, and 0.64 for predicting no change", "least_change_taken_as_resolved": "0.35 Å"}}, "failed": {"work of separation": "an error in a change of 0.19 J/m², against a bar of 0.10 and 0.19 for predicting no change"}}, "start": "The layers began as they lie in a library's structure of the crystal, which a learned potential had relaxed. The library doesn't list that structure as measured. Their gap began at 3.13 Å. Once relaxed, they were pressed 1.2 Å closer and relaxed again, which led to the same energy, within 0.002 J/m².", "spins": "The spins began parallel. The cell's moment is 5.17 μB.", "k_mesh": [16, 16], "values": {"normal_stiffness_GPa_per_nm": 88.4, "breathing_mode_per_cm": 34.7, "breathing_mode_share_of_rigid_motion": 0.99, "shear_stiffness_GPa_per_nm": 22.0, "shear_modes_per_cm": [17.4, 17.4], "gap_between_outermost_nuclei_angstrom": 2.998, "nearest_atoms": "Te–Te", "nearest_distance_angstrom": 3.71, "work_of_separation_J_per_m2": 0.509, "rigid_pull_angstrom_and_J_per_m2": [[-0.356, 0.0924], [-0.176, 0.0186], [0.004, 0.0], [0.184, 0.0147], [0.364, 0.0496], [0.544, 0.0945], [0.724, 0.1419], [0.904, 0.1882], [1.084, 0.2317]], "one_layer_as_it_lies_in_the_joint": {"method": "r²SCAN+rVV10 without spin–orbit coupling", "band_gap_eV": 0}, "bilayer": {"method": "r²SCAN+rVV10 without spin–orbit coupling", "band_gap_eV": 0}}, "structure_before_relaxing": {"lattice_angstrom": [[3.8633, 0.0, 0.0], [-1.9316, 3.3457, 0.0], [0.0, 0.0, 25.92]], "symbols": ["Cr", "Te", "Te", "Cr", "Te", "Te"], "positions_angstrom": [[0.0, 0.0, 9.86], [0.0, 2.23, 8.324], [1.932, 1.115, 11.397], [0.0, 0.0, 16.06], [0.0, 2.23, 14.523], [1.932, 1.115, 17.596]], "layer": [0, 0, 0, 1, 1, 1]}, "structure": {"lattice_angstrom": [[3.7912, 0.0, 0.0], [-1.8956, 3.2832, 0.0], [0.0, 0.0, 25.92]], "symbols": ["Cr", "Te", "Te", "Cr", "Te", "Te"], "positions_angstrom": [[0.0, 0.0, 9.887], [0.0, 2.189, 8.3], [1.896, 1.094, 11.459], [0.0, 0.0, 16.029], [0.0, 2.189, 14.457], [1.896, 1.094, 17.616]], "layer": [0, 0, 0, 1, 1, 1]}, "run_times": ["r²SCAN+rVV10 relaxation of the lattice in the DFT code, 2 runs (6 atoms): 37 to 83 s each on 16 vCPUs (AMD EPYC).", "r²SCAN+rVV10 relaxation, 3 runs (3 to 6 atoms): 9 to 22 s each on 16 vCPUs (AMD EPYC, Intel Xeon).", "r²SCAN+rVV10 single points, 13 runs (6 atoms): 9 to 154 s each on 16 vCPUs (AMD EPYC, Intel Xeon).", "r²SCAN+rVV10 band edges, 2 runs (3 to 6 atoms): 9 to 11 s each on 16 vCPUs (AMD EPYC, Intel Xeon)."]}